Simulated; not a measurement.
{"formula": "LaHf4Se8", "space_group": "R-3m", "property": "Bader charges", "method": {"name": "r²SCAN+rVV10, with Bader's analysis of the density", "program": "our DFT code", "known_error": "In our tests on over 100 crystals, our DFT code's and VASP's mean charges of an element differed by 0.01 e in the median, and by about 0.3 e at most, in perchlorates, where our DFT code's match a calculation with all the electrons."}, "notes": ["Sites are numbered by element in the order of the structure's list, and are given only where an element's atoms differ by 0.05 e or more.", "A Bader charge is not an oxidation state: in a salt it's usually smaller, and in an alloy it also counts how the atoms share the space.", "Our own script averages the atoms' charges, and gives any maximum of the density on a bond between two like atoms of a non-metal or metalloid to those atoms.", "Electrons between the atoms, as in an electride, count as an atom's unless the density has a maximum there.", "The values leave out spin–orbit coupling."], "values": {"mean_charges_e": {"La": 1.77, "Hf": 1.93, "Se": -1.19}, "charges_of_unlike_sites_e": {"Hf1": 1.89, "Hf2": 1.95, "Se1": -1.12, "Se2": -1.21}, "mean_basin_volumes_Å3": {"La": 22.0, "Hf": 13.7, "Se": 32.7}}, "structure": {"cell": {"a": 7.498, "c": 20.905}, "sites": [["La", "3a", 0, 0, 0], ["Hf", "3b", 0, 0, 0.5], ["Hf", "9d", 0.5, 0, 0.5], ["Se", "6c", 0, 0, 0.2416], ["Se", "18h", 0.1616, 0.8384, 0.5765]], "relaxed_in": "r²SCAN+rVV10", "starting_structure": "a calculated one from the Alexandria database"}, "ground_state": {"method": "r²SCAN+rVV10", "program": "our DFT code", "energy_above_hull_meV_per_atom": 27, "magnetic_order": "none"}, "run_times": {"this_property": ["Our DFT code, r²SCAN+rVV10 single point with Bader charges (13 atoms, 320 k-points): 18 s on 16 vCPUs (AMD EPYC)."]}}